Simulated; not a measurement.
{"formula": "KMnPO3F3", "space_group": "P2_1/c", "property": "lattice thermal conductivity", "of": {"temperature_K": 300}, "method": {"name": "the phonons' Boltzmann equation with three-phonon, four-phonon and isotope scattering but none by spins, and wave-like tunnelling between branches, on forces from r²SCAN+U", "program": "The DFT code, phono3py 4.13 and FourPhonon 1.3, with our own scripts for the force constants", "known_error": "In our test of r²SCAN near 300 K on 44 crystals that are bonded in three dimensions, it lay typically 13% above single crystals' measured values and 50% above polycrystals', and one in ten was off by a factor of 2. None of those was a metal or a magnet, or held hydrogen."}, "notes": ["The conductivity is a mean over directions, for the perfect lattice as it is at 0 K, whether or not that survives to this temperature.", "The force constants were fitted to the forces in 70 randomly displaced supercells, with Born charges found by perturbation theory with PBEsol+U, on the crystal as relaxed in that, with a U of 3.9 eV on Mn.", "The forces are those of the ferromagnetic state that was calculated, at 0 K. Heat that the spins carry is left out, and so is their scattering of phonons. That scattering would lower the lattice's part, above all where the spins are disordered. In our test at 300 K, MnF₂, MnO and MnTe, and NiO and Fe₂O₃ with a U, came out at 0.7 to 1.4 times their measured conductivities, but Cr₂O₃ at 3.4 times.", "The strongest bonds set the cubic forces' share, which says little of a loosely held atom.", "The carriers' medians are weighted by the heat that each mode carries, and that of the free path needn't be the product of the other two. These medians follow whichever modes still carry the heat, so more scattering can raise them.", "The carriers' speed along a direction is only its part that way, and the figures that name no direction are of the mean.", "Branches are counted from the lowest at each wavevector.", "The phonons' mesh has 135 wavevectors, and a listed mode's share of the heat is that of all its equivalent wavevectors together. The modes nearest Γ also stand for the longer waves that the mesh misses, so their shares, and those of the lowest frequencies, depend on the mesh. The four-phonon rates are sampled at random, so the lifetime and share of a mode that is scattered mostly that way can be far off.", "Tunnelling between branches is in the conductivity, and is left out of the shares of the heat and of the medians.", "An element's sites are numbered in the order in which the structure lists them.", "The heat capacity and the diffusivity too are the vibrations' alone.", "Wavevectors q are in the reciprocal axes of the conventional cell.", "The remaining notes are on the crystal's structure and ground state.", "In our tests on oxides, the gap in r²SCAN with a U missed measured ones by 0.5 eV on average, and was about as often too wide as too narrow.", "r²SCAN+U can choose the wrong magnetic order, or give one to a crystal that really has none."], "caution": "The crystal's structure or ground state is in some doubt; see the notes after the results.", "values": {"conductivity_W_per_m_K": 1.3, "conductivity_by_axis_W_per_m_K": {"a": 1.6, "b": 0.69, "c": 1.8}, "principal_conductivities_W_per_m_K": [0.69, 1.1, 1.9], "isotopically_pure_conductivity_W_per_m_K": 1.3, "conductivity_in_100_nm_grains_W_per_m_K": 1.1, "conductivity_by_axis_within_one_100_nm_grain_W_per_m_K": {"a": 1.5, "b": 0.62, "c": 1.6}, "frequency_below_which_heat_is_carried_in_100_nm_grains_cm-1": {"50%": 55, "90%": 336}, "percent_of_heat_by_the_lowest_three_branches_in_100_nm_grains": 50, "lattice_thermal_diffusivity_mm2_per_s": 0.55, "isochoric_heat_capacity_MJ_per_m3_K": 2.31, "heat_carriers": {"median_free_path_nm": 7.5, "median_speed_km_per_s": 2.4, "median_lifetime_ps": 2.8, "percent_of_heat_capacity_that_carries_half_the_heat": 0.92}, "heat_carriers_along_the_best_direction": {"median_speed_km_per_s": 1.9, "median_lifetime_ps": 2.3, "percent_of_heat_capacity_that_carries_half_the_heat": 0.98}, "heat_carriers_along_the_worst_direction": {"median_speed_km_per_s": 1.7, "median_lifetime_ps": 4.4, "percent_of_heat_capacity_that_carries_half_the_heat": 0.28}, "frequency_below_which_heat_is_carried_cm-1": {"50%": 53, "90%": 333}, "percent_of_heat_by_frequency_cm-1": {"0 to 50": 46, "50 to 100": 27, "100 to 150": 5, "150 to 200": 3, "200 to 250": 2, "250 to 300": 3, "300 to 350": 6, "350 to 400": 2, "400 to 450": 1, "over 450": 5}, "percent_of_heat_by_branch": {"1": 17, "2": 21, "3": 17, "4": 5, "5": 9, "6": 2, "7 to 108": 31}, "modes_that_carry_the_most_heat": [{"branch": 3, "at": "q = (1/9, 0, 0)", "equivalent_wavevectors": 2, "frequency_cm-1": 38, "speed_km_per_s": 4.9, "lifetime_ps": 10.0, "percent_of_heat": 5.0}, {"branch": 3, "at": "q = (1/9, 0, −1/5)", "equivalent_wavevectors": 2, "frequency_cm-1": 54, "speed_km_per_s": 5.3, "lifetime_ps": 4.5, "percent_of_heat": 3.2}, {"branch": 3, "at": "q = (0, 0, 1/5)", "equivalent_wavevectors": 2, "frequency_cm-1": 49, "speed_km_per_s": 4.7, "lifetime_ps": 5.4, "percent_of_heat": 3.0}, {"branch": 2, "at": "q = (1/9, 0, −1/5)", "equivalent_wavevectors": 2, "frequency_cm-1": 28, "speed_km_per_s": 3.0, "lifetime_ps": 12, "percent_of_heat": 2.8}, {"branch": 5, "at": "q = (1/9, 1/3, 0)", "equivalent_wavevectors": 4, "frequency_cm-1": 50, "speed_km_per_s": 4.0, "lifetime_ps": 3.5, "percent_of_heat": 2.5}, {"branch": 2, "at": "q = (1/9, 1/3, −1/5)", "equivalent_wavevectors": 4, "frequency_cm-1": 35, "speed_km_per_s": 2.5, "lifetime_ps": 8.1, "percent_of_heat": 2.3}, {"branch": 1, "at": "q = (1/9, 1/3, 0)", "equivalent_wavevectors": 4, "frequency_cm-1": 29, "speed_km_per_s": 2.4, "lifetime_ps": 8.9, "percent_of_heat": 2.3}, {"branch": 2, "at": "q = (1/9, 0, 0)", "equivalent_wavevectors": 2, "frequency_cm-1": 24, "speed_km_per_s": 3.2, "lifetime_ps": 9.6, "percent_of_heat": 2.0}], "heat_capacity_weighted_anharmonic_linewidth_percent_of_frequency": 3.9, "cubic_forces_at_classical_thermal_displacements_percent_of_harmonic": 15, "four_phonon_percent_of_heat_carrying_phonons_scattering": 22, "tunnelling_percent_of_conductivity": 25}, "structure": {"cell": {"a": 5.415, "b": 12.513, "c": 7.751, "beta": 114.62}, "sites": [["K", "4e", 0.1523, 0.2003, 0.69], ["Mn", "2a", 0, 0, 0], ["Mn", "2d", 0.5, 0, 0.5], ["P", "4e", 0.3712, 0.6075, 0.3141], ["O", "4e", 0.1816, 0.6052, 0.4133], ["O", "4e", 0.3013, 0.5248, 0.1568], ["O", "4e", 0.333, 0.1152, 0.0542], ["F", "4e", 0.1661, 0.5562, 0.7443], ["F", "4e", 0.2931, 0.7186, 0.2071], ["F", "4e", 0.3621, 0.1356, 0.455]], "relaxed_in": "r²SCAN+U (U = 1.7 eV on Mn)", "starting_structure": "a measured one from the Crystallography Open Database"}, "ground_state": {"method": "r²SCAN+U", "program": "dft", "energy_above_hull_meV_per_atom": 0, "magnetic_order": "ferromagnetic", "kind_of_order_is_decided_in_this_method": false}, "notes_on_the_results": {"notes": ["The direction of the lowest principal value lies along b.", "The conductivity would be 27% higher without four-phonon scattering, and unchanged in the relaxation-time approximation.", "Our own correction for the longest sound waves, which phono3py's mesh samples poorly, gives 12% of the conductivity.", "The grains' walls are taken to scatter every phonon. The conductivity in grains includes 0.32 W/(m K) of tunnelling, which was calculated again with the walls' scattering added to the modes' widths. The values by axis within one grain include tunnelling.", "Tunnelling isn't calculated again for the mean values without four-phonon scattering and with one isotope of each element, but is held at 0.32 W/(m K).", "By the fitted force constants, the lowest optical mode at Γ is 44 cm⁻¹, with 32% of its kinetic energy on Mn (17% on Mn1 and 15% on Mn2), 26% on F (11% on F1), 26% on O and 14% on P; and the lowest mode of the waves that double the cell, at q = (0, 1/2, 0), is 28 cm⁻¹, with 26% of its kinetic energy on Mn (13% on Mn1 and 13% on Mn2), 25% on F, 22% on O, 14% on K and 13% on P. Under 40 cm⁻¹ the fit can be off by tens of cm⁻¹, and can hide a weak instability. A mode can be low because its atoms are heavy, so these shares needn't show which atom is held most loosely.", "A separate calculation of its harmonic spectrum, by frozen waves, found no imaginary mode at its own wavevectors.", "The remaining notes are on the crystal's structure and ground state.", "The magnetic order is undecided, since the lowest states are too close to rank with confidence."]}, "run_times": {"this_property": ["Drawing of randomly displaced supercells: 4 s on 4 vCPUs (AMD EPYC).", "r²SCAN+U single point, 74 runs (spin-polarised): from 39 s (108 atoms, 6 k-points) to 6.5 min (180 atoms, 8 k-points) on 16 vCPUs, summing to 3.4 h.", "PBEsol+U single point, 2 runs (36 atoms, 24 k-points, spin-polarised): 52 to 55 s each on 4 vCPUs (Intel Xeon).", "PBEsol+U single point (36 atoms, 80 k-points, spin-polarised): 35 s on 16 vCPUs (Intel Xeon).", "PBEsol+U search for the lowest filling of the orbitals (36 atoms, 6 k-points, spin-polarised, light settings): 47 s on 4 vCPUs (Intel Xeon).", "PBEsol+U relaxation (36 atoms, 24 k-points, spin-polarised, 7 steps): 32 s on 16 vCPUs (Intel Xeon).", "PBEsol+U single point with band energies, 2 runs (36 atoms, 80 k-points, spin-polarised): 63 s (bands at 15 k-points) and 96 s (bands at 68 k-points) on 16 vCPUs (Intel Xeon).", "PBEsol+U DFPT permittivity and Born charges with their ground state (36 atoms, 40 k-points, further k-points of its own for the field's response, spin-polarised): 2.5 min on 16 vCPUs (Intel Xeon).", "phono3py and FourPhonon, phonon Boltzmann transport with three-phonon scattering and randomly sampled four-phonon processes, after a fit of force constants to given forces (36 atoms, 135 three-phonon q-points): 13 min on 16 vCPUs (AMD EPYC).", "Together these used 60 vCPU-hours."]}}